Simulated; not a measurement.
{"formula": "CsGeBr3", "space_group": "R3m", "property": "relaxed structure and ground state", "method": {"name": "r²SCAN0", "program": "dft", "in_general": "The crystal is relaxed with density functional theory in a plane-wave PAW code, using r²SCAN0, a hybrid of r²SCAN with a quarter of exact exchange, with spin. DFT starts from a learned potential's guess (PET-MAD or PET-OMat) where that lies near the starting structure, and from the starting structure too where the guess goes far. A few collinear magnetic orders are tried wherever a moment survives, and the relaxation keeps the starting symmetry unless such an order lowers it. All this is at 0 K, for perfectly ordered crystals, without zero-point energy, spin–orbit coupling, a Hubbard U or long-range dispersion forces. Here r²SCAN relaxes each crystal first and searches its magnetic orders. r²SCAN0 then relaxes it again on a coarser k-mesh, and its energy is corrected to the usual mesh by the change that r²SCAN shows between the two. In HSE06, where we tested it, that leaves an error of about 2 meV per atom in an insulator, and up to 20 in a metal. Where both functionals give a crystal no moments and a gap of over 0.15 eV, and r²SCAN shows that the coarser mesh displaces its structure, that is corrected in the same way.", "caveats": ["Here k is in the reciprocal axes of the conventional cell. r²SCAN0 is meant for wide gaps. In our tests, those that it put under 5 eV were 0.8 eV too wide on average."]}, "structure": {"cell": {"a": 7.968, "c": 10.175}, "sites": [["Cs", "3a", 0, 0, 0], ["Ge", "3a", 0, 0, 0.4747], ["Br", "9b", 0.1558, 0.8442, 0.3474]], "relaxed_in": "r²SCAN0", "starting_structure": "a calculated one from the Materials Project", "before_relaxation": {"space_group": "R3m", "cell": {"a": 7.939, "c": 10.005}, "sites": [["Cs", "3a", 0, 0, 0], ["Ge", "3a", 0, 0, 0.4758], ["Br", "9b", 0.1589, 0.8411, 0.3452]]}}, "values": {"volume_Å3_per_atom": 37.3, "density_g_per_cm3": 3.96, "formation_energy_eV_per_atom": -1.269, "band_gap_eV": 2.97, "least_direct_gap_eV": 2.97, "magnetic_order": "none"}, "notes_on_the_results": {"notes": ["Relaxed CsGeBr₃: space group R3m, 5 atoms in the primitive cell, 37.30 Å³ per atom, 3.96 g/cm³", "Neighbours: Cs has 12 Br (6 at 3.99, 3 at 4.07 and 3 at 4.14 Å) [CsBr₁₂ cuboctahedron]. Ge has 6 Br (3 at 2.51 and 3 at 3.22 Å) [GeBr₃ trigonal pyramid]. Br has 2 Ge at 2.51 and 3.22 Å (171° apart) and 4 Cs (2 at 3.99, 1 at 4.07 and 1 at 4.14 Å).", "Formation energy: −1.269 eV per atom, from bcc Cs (space group Im-3m), Ge (space group Fd-3m) and solid Br₂ (space group Cmce).", "Magnetism: no moments.", "r²SCAN had relaxed the crystal to 36.71 Å³ per atom.", "Band gap (r²SCAN0): 2.97 eV, direct, at the zone-boundary point k = (0, 0, 1.5). On this structure r²SCAN's gap is 1.78 eV, and direct. Here k is in the reciprocal axes of the conventional cell. r²SCAN0 is meant for wide gaps. In our tests, those that it put under 5 eV were 0.8 eV too wide on average."]}, "run_times": {"this_calculation": ["r²SCAN single point, 3 runs (5 atoms): from 4 s (32 k-points) to 7 s (256 k-points) on 4 vCPUs (AMD EPYC), summing to 17 s.", "r²SCAN relaxation, 2 runs (5 atoms): 7 s (54 k-points, 7 steps) and 17 s (256 k-points, 6 steps) on 4 vCPUs (AMD EPYC).", "r²SCAN0 relaxation (5 atoms, 32 k-points, 6 steps): 19 s on 16 vCPUs (AMD EPYC).", "r²SCAN single point with band energies, 2 runs (5 atoms, 54 k-points): 4 s (bands at 4 k-points) and 8 s (bands at 60 k-points) on 4 vCPUs (AMD EPYC).", "r²SCAN0 single point (5 atoms, 54 k-points): 7 s on 16 vCPUs (AMD EPYC).", "Together these used 10 vCPU-minutes."]}}